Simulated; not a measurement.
{"formula": "RbCO2N4", "space_group": "C2/c", "property": "band gap under pressure", "method": {"name": "r²SCAN, from cells of slightly less and more volume with the shape and atoms relaxed, at 0 K", "program": "dft", "known_error": "In our tests of r²SCAN on nine mostly stiff crystals without moments, the gap's dE/d ln V was on average 1.0 eV from the measured one and its dE/dP 7 meV per GPa, though a soft crystal's error per GPa can be many times that."}, "notes": ["The remaining notes are on the crystal's structure and ground state.", "The gap in r²SCAN is typically 20 to 30% too narrow, by our tests."], "caution": "Some of these results are doubtful; see the notes after them.", "values": {"gap_slope_with_pressure_meV_per_GPa": null, "gap_slope_with_log_volume_eV": null, "least_direct_gap_slope_with_log_volume_eV": 0.41, "hydrostatic_bulk_modulus_GPa": 18.4}, "structure": {"cell": {"a": 9.128, "b": 11.574, "c": 9.222, "beta": 110.91}, "sites": [["Rb", "4e", 0, 0.043, 0.25], ["Rb", "4e", 0, 0.4545, 0.25], ["C", "8f", 0.0996, 0.233, 0.9559], ["O", "8f", 0.1415, 0.3823, 0.584], ["O", "8f", 0.1974, 0.2565, 0.3076], ["N", "8f", 0.0542, 0.1995, 0.5959], ["N", "8f", 0.1513, 0.3395, 0.9378], ["N", "8f", 0.1652, 0.2786, 0.624], ["N", "8f", 0.1976, 0.1437, 0.0178]], "relaxed_in": "r²SCAN", "starting_structure": "a measured one from the Crystallography Open Database"}, "ground_state": {"method": "r²SCAN", "program": "dft", "energy_above_hull_meV_per_atom": 682, "band_gap_eV": 1.61, "magnetic_order": "none"}, "notes_on_the_results": {"notes": ["With 2% less and more volume (steps of 0.02 in ln V), and the shape and atoms relaxed, the pressure changes by +0.39 and −0.34 GPa, which is a bulk modulus of 18.4 GPa. Each 1% of volume changes a by 0.33%, b by 0.21% and c by 0.68%, and the angles too.", "The r²SCAN gap changes by −19 meV when squeezed and by +10 meV when stretched. Those make no single slope, as the top of the valence bands moves to another k-point when stretched. The squeezed side alone gives a dE/d ln V of 0.96 eV and the stretched side 0.48, and neither counts as a result.", "The least direct gap changes by −8 meV when squeezed and by +8 meV when stretched, so its dE/d ln V is 0.41 eV and its dE/dP is −22.4 meV per GPa.", "A slope of under 1 eV in the volume is within the method's error, so even its sign is unsure."]}, "run_times": {"this_property": ["r²SCAN relaxation in a fixed cell, 7 runs (32 atoms, 100 k-points): from 27 s (5 steps) to 46 s (10 steps) on 16 vCPUs (AMD EPYC), summing to 4.5 min.", "r²SCAN single point with band energies, 3 runs (32 atoms, bands at 51 k-points): from 12 s (24 k-points) to 13 s (3×3×3 k-mesh) on 16 vCPUs (AMD EPYC), summing to 37 s.", "Together these used 81 vCPU-minutes."]}}